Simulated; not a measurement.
{"formula": "Sr2MnUO6", "space_group": "P2_1/c", "property": "effective masses", "method": {"name": "r²SCAN+U without spin–orbit coupling or phonons, as the bare bands' conductivity masses, averaged over each edge's carriers at 300 K", "program": "The DFT code and BoltzTraP2 26.3.1"}, "notes": ["A carrier's mass is the harmonic mean over directions.", "The distance to the next band is the least at one k-point, among the states within 0.1 eV of the edge.", "A density-of-states mass is that of one band with both spins which would hold as many carriers.", "The moments are held in their order, which a real crystal may have lost at 300 K. Another order, even of nearly the same energy, can halve or double a heavy mass.", "Values are capped at 50 mₑ. A heavier mass is only rough, and the interpolation's noise can make it far too light.", "These masses can depend strongly on the U, and with the same U two codes differed by a quarter in one of our tests. Real carriers in such a crystal may hop as small polarons, which are left out.", "In reality an actinide's 5f bands are much changed by spin–orbit coupling and by correlation, which are left out, so the figures for any edge that is made of them are only a rough guide.", "Coordinates of k are in the reciprocal axes of the conventional cell.", "The remaining notes are on the crystal's structure and ground state.", "In our tests on oxides of divalent Mn or Ni, the gap in r²SCAN with a U was mostly too narrow, by up to 1.8 eV.", "r²SCAN+U can choose the wrong magnetic order, or give one to a crystal that really has none."], "caution": "Some of these results are doubtful; see the notes after them.", "structure": {"cell": {"a": 5.836, "b": 5.918, "c": 10.095, "beta": 125.06}, "sites": [["Sr", "4e", 0.239, 0.0408, 0.7485], ["Mn", "2a", 0, 0, 0], ["U", "2d", 0.5, 0, 0.5], ["O", "4e", 0.1719, 0.2031, 0.4578], ["O", "4e", 0.2507, 0.7158, 0.4531], ["O", "4e", 0.3401, 0.0266, 0.2552]], "relaxed_in": "r²SCAN+U (U = 1.7 eV on Mn and 1 eV on uranium)", "starting_structure": "a calculated one from the Materials Project"}, "values": {"electron_mass_mₑ": "over 50", "electron_masses_by_direction_mₑ": {"at 5° from c": "over 50", "along b": "over 50", "at 5° from the normal to the bc plane": "over 50"}, "electron_density_of_states_mass_mₑ": 27, "effective_density_of_conduction_states_at_300_K_per_cm3": 3.6e+21, "conduction_bottom_at": "zone-boundary point k = (0.5, 0, 0)", "distance_to_the_next_conduction_band_of_its_spin_eV": 0.0, "distance_to_the_conduction_bottom_of_the_other_spin_eV": 0.14, "hole_mass_mₑ": 3.6, "hole_masses_by_direction_mₑ": {"along b": 2.0, "at 3° from the normal to the bc plane": 4.6, "at 3° from c": 8.8}, "hole_density_of_states_mass_mₑ": 5.4, "effective_density_of_valence_states_at_300_K_per_cm3": 3.1e+20, "valence_top_at": "zone-boundary point k = (0, 0.5, 0.5)", "distance_to_the_next_valence_band_of_its_spin_eV": 0.0, "distance_to_the_valence_top_of_the_other_spin_eV": 1.57}, "ground_state": {"method": "r²SCAN+U", "program": "dft", "energy_above_hull_meV_per_atom": 14, "magnetic_order": "ferromagnetic", "kind_of_order_is_decided_in_this_method": false}, "notes_on_the_results": {"notes": ["Electrons, whose edge lies at the zone-boundary point k = (0.5, 0, 0): 150 mₑ at 5° from c, 400 along b and 1100 at 5° from the normal to the bc plane, with a harmonic mean of 290. Their density-of-states mass, that of one band with both spins which would hold as many carriers as all their valleys do, is 27.4 mₑ. At the edge's own wavevector, the next band of its spin lies 0.03 eV higher. Among the states within 0.1 eV of the edge, that vertical distance falls to zero. The other spin's edge lies about 0.14 eV higher.", "Two bands of one spin meet at the valence top, to within 5 meV.", "The gap of these bands, 1.23 eV, is well under HSE06's, 2.42, so their edges may be other states than the real ones, or have other shapes.", "The remaining notes are on the crystal's structure and ground state.", "The magnetic order is undecided, since the lowest states are too close to rank with confidence."], "on_the_method": {"known_error": "We have no test on magnets or on bands as narrow as its electrons' and holes', whose masses depend strongly on the functional and the U, and whose real carriers often hop as small polarons."}}, "run_times": {"this_property": ["r²SCAN+U single point with band energies, 7 runs (20 atoms, 160 k-points, spin-polarised): from 34 s (bands at 1 k-point) to 1.9 min (bands at 263 k-points) on 16 vCPUs (AMD EPYC), summing to 8.9 min.", "BoltzTraP2, band interpolation and Boltzmann transport (20 atoms, 8 bands, 622 irreducible k-points): 29 s on 4 vCPUs (AMD EPYC).", "Together these used 2.4 vCPU-hours."]}}